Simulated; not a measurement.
{"formula": "Ca2ScSbO6", "space_group": "P2_1/c", "property": "shifts of the vibrations at Γ with pressure", "method": {"name": "harmonic modes at Γ, from force constants by perturbation theory in r²SCAN, in cells with 2% less and more volume, with the shape and atoms relaxed", "program": "The DFT code, with our own scripts for the modes and their slopes", "known_error": "In our tests on 14 insulators without moments, half of 62 measured slopes, all under 10 cm⁻¹ per GPa, were met within 0.4, and nine in ten within 1.1."}, "notes": ["A Grüneisen parameter is −d ln ν/d ln V, and a slope is that times the frequency over the bulk modulus, both at zero pressure and 0 K.", "In our tests, two codes' Grüneisen parameters differed by up to 0.15 for lines above 170 cm⁻¹, and mostly by up to 0.4 for those from 90 to 150, and none under 90 was compared. For a line near 90 cm⁻¹ that pressure softens fast, they were −5.9 and −4.4.", "Polar modes are taken at their transverse frequencies.", "The cell's angles change too, so the axes' changes needn't add up to the volume's.", "The values leave out spin–orbit coupling.", "The remaining notes are on the crystal's structure and ground state.", "The gap in r²SCAN is typically 20 to 30% too narrow, by our tests."], "structure": {"cell": {"a": 5.49, "b": 5.643, "c": 9.582, "beta": 124.96}, "sites": [["Ca", "4e", 0.2624, 0.05, 0.7497], ["Sc", "2a", 0, 0, 0], ["Sb", "2d", 0.5, 0, 0.5], ["O", "4e", 0.1615, 0.0329, 0.2574], ["O", "4e", 0.2583, 0.6974, 0.049], ["O", "4e", 0.3582, 0.211, 0.0519]], "relaxed_in": "r²SCAN", "starting_structure": "a calculated one from the Materials Project"}, "values": {"highest_mode_slope_cm-1_per_GPa": 5.6, "highest_mode_gruneisen_parameter": 1.22, "least_gruneisen_parameter_of_modes_from_50_cm-1": 0.7, "modes": [{"frequency_cm-1": 115, "symmetry": "Au", "allowed_in": "infrared", "gruneisen_parameter": 0.7, "slope_cm-1_per_GPa": 0.5, "kinetic_energy_and_motion": "Sb 43%, O 31%, Ca 22%"}, {"frequency_cm-1": 125, "symmetry": "Bu", "allowed_in": "infrared", "gruneisen_parameter": 1.7, "slope_cm-1_per_GPa": 1.3, "kinetic_energy_and_motion": "Sb 45%, O 37%, Ca 16%"}, {"frequency_cm-1": 154, "symmetry": "Ag", "allowed_in": "Raman", "gruneisen_parameter": 2.7, "slope_cm-1_per_GPa": 2.6, "kinetic_energy_and_motion": "O 76%, Ca 24%"}, {"frequency_cm-1": 158, "symmetry": "Au", "allowed_in": "infrared", "gruneisen_parameter": 1.8, "slope_cm-1_per_GPa": 1.7, "kinetic_energy_and_motion": "Ca 67%, Sc 18%"}, {"frequency_cm-1": 165, "symmetry": "Bu", "allowed_in": "infrared", "gruneisen_parameter": 2.0, "slope_cm-1_per_GPa": 2.0, "kinetic_energy_and_motion": "Ca 62%, Sc 24%"}, {"frequency_cm-1": 175, "symmetry": "Ag", "allowed_in": "Raman", "gruneisen_parameter": 2.46, "slope_cm-1_per_GPa": 2.6, "kinetic_energy_and_motion": "Ca 79%, O 21%"}, {"frequency_cm-1": 176, "symmetry": "Au", "allowed_in": "infrared", "gruneisen_parameter": 1.38, "slope_cm-1_per_GPa": 1.5, "kinetic_energy_and_motion": "Sb 41%, Ca 39%"}, {"frequency_cm-1": 179, "symmetry": "Bu", "allowed_in": "infrared", "gruneisen_parameter": 2.24, "slope_cm-1_per_GPa": 2.4, "kinetic_energy_and_motion": "Ca 48%, Sb 27%"}, {"frequency_cm-1": 180, "symmetry": "Bg", "allowed_in": "Raman", "gruneisen_parameter": 1.56, "slope_cm-1_per_GPa": 1.7, "kinetic_energy_and_motion": "O 53%, Ca 47%"}, {"frequency_cm-1": 182, "symmetry": "Au", "allowed_in": "infrared", "gruneisen_parameter": 1.32, "slope_cm-1_per_GPa": 1.5, "kinetic_energy_and_motion": "Sb 44%, Ca 31%"}, {"frequency_cm-1": 182, "symmetry": "Ag", "allowed_in": "Raman", "gruneisen_parameter": 2.08, "slope_cm-1_per_GPa": 2.3, "kinetic_energy_and_motion": "Ca 91%"}, {"frequency_cm-1": 193, "symmetry": "Bg", "allowed_in": "Raman", "gruneisen_parameter": 1.94, "slope_cm-1_per_GPa": 2.3, "kinetic_energy_and_motion": "Ca 56%, O 44%"}, {"frequency_cm-1": 205, "symmetry": "Bu", "allowed_in": "infrared", "gruneisen_parameter": 2.12, "slope_cm-1_per_GPa": 2.7, "kinetic_energy_and_motion": "Ca 52%, O 33%"}, {"frequency_cm-1": 213, "symmetry": "Bg", "allowed_in": "Raman", "gruneisen_parameter": 2.06, "slope_cm-1_per_GPa": 2.7, "kinetic_energy_and_motion": "O 65%, Ca 35%"}, {"frequency_cm-1": 222, "symmetry": "Au", "allowed_in": "infrared", "gruneisen_parameter": 2.29, "slope_cm-1_per_GPa": 3.1, "kinetic_energy_and_motion": "Ca 60%, O 15%"}, {"frequency_cm-1": 223, "symmetry": "Bg", "allowed_in": "Raman", "gruneisen_parameter": 1.27, "slope_cm-1_per_GPa": 1.7, "kinetic_energy_and_motion": "Ca 55%, O 45%"}, {"frequency_cm-1": 242, "symmetry": "Bg", "allowed_in": "Raman", "gruneisen_parameter": 2.01, "slope_cm-1_per_GPa": 3.0, "kinetic_energy_and_motion": "Ca 75%, O 25%"}, {"frequency_cm-1": 245, "symmetry": "Au", "allowed_in": "infrared", "gruneisen_parameter": 1.42, "slope_cm-1_per_GPa": 2.1, "kinetic_energy_and_motion": "O 45%, Sc 36%"}, {"frequency_cm-1": 249, "symmetry": "Au", "allowed_in": "infrared", "gruneisen_parameter": 1.04, "slope_cm-1_per_GPa": 1.6, "kinetic_energy_and_motion": "O 65%, Sc 23%"}, {"frequency_cm-1": 258, "symmetry": "Ag", "allowed_in": "Raman", "gruneisen_parameter": 2.02, "slope_cm-1_per_GPa": 3.2, "kinetic_energy_and_motion": "Ca 76%, O 24%"}, {"frequency_cm-1": 270, "symmetry": "Ag", "allowed_in": "Raman", "gruneisen_parameter": 1.29, "slope_cm-1_per_GPa": 2.1, "kinetic_energy_and_motion": "O 87%"}, {"frequency_cm-1": 276, "symmetry": "Bu", "allowed_in": "infrared", "gruneisen_parameter": 1.4, "slope_cm-1_per_GPa": 2.4, "kinetic_energy_and_motion": "O 46%, Sc 32%, Sb 15%"}, {"frequency_cm-1": 279, "symmetry": "Au", "allowed_in": "infrared", "gruneisen_parameter": 1.01, "slope_cm-1_per_GPa": 1.7, "kinetic_energy_and_motion": "O 85%"}, {"frequency_cm-1": 283, "symmetry": "Bu", "allowed_in": "infrared", "gruneisen_parameter": 0.86, "slope_cm-1_per_GPa": 1.5, "kinetic_energy_and_motion": "O 38%, Sc 38%, Sb 16%"}, {"frequency_cm-1": 300, "symmetry": "Bu", "allowed_in": "infrared", "gruneisen_parameter": 1.69, "slope_cm-1_per_GPa": 3.1, "kinetic_energy_and_motion": "O 44%, Ca 23%, Sc 22%"}, {"frequency_cm-1": 313, "symmetry": "Ag", "allowed_in": "Raman", "gruneisen_parameter": 1.51, "slope_cm-1_per_GPa": 2.9, "kinetic_energy_and_motion": "O 88%"}, {"frequency_cm-1": 314, "symmetry": "Au", "allowed_in": "infrared", "gruneisen_parameter": 1.32, "slope_cm-1_per_GPa": 2.5, "kinetic_energy_and_motion": "Sc 56%, O 41%"}, {"frequency_cm-1": 314, "symmetry": "Bu", "allowed_in": "infrared", "gruneisen_parameter": 1.04, "slope_cm-1_per_GPa": 2.0, "kinetic_energy_and_motion": "O 56%, Sc 25%"}, {"frequency_cm-1": 317, "symmetry": "Bu", "allowed_in": "infrared", "gruneisen_parameter": 1.23, "slope_cm-1_per_GPa": 2.4, "kinetic_energy_and_motion": "O 41%, Sc 37%"}, {"frequency_cm-1": 318, "symmetry": "Bg", "allowed_in": "Raman", "gruneisen_parameter": 2.04, "slope_cm-1_per_GPa": 4.0, "kinetic_energy_and_motion": "O 79%, Ca 21%"}, {"frequency_cm-1": 327, "symmetry": "Au", "allowed_in": "infrared", "gruneisen_parameter": 1.69, "slope_cm-1_per_GPa": 3.4, "kinetic_energy_and_motion": "O 58%, Sc 17%"}, {"frequency_cm-1": 343, "symmetry": "Au", "allowed_in": "infrared", "gruneisen_parameter": 2.06, "slope_cm-1_per_GPa": 4.3, "kinetic_energy_and_motion": "O 60%, Ca 19%"}, {"frequency_cm-1": 364, "symmetry": "Ag", "allowed_in": "Raman", "gruneisen_parameter": 1.4, "slope_cm-1_per_GPa": 3.1, "kinetic_energy_and_motion": "O 95%"}, {"frequency_cm-1": 366, "symmetry": "Au", "allowed_in": "infrared", "gruneisen_parameter": 1.56, "slope_cm-1_per_GPa": 3.5, "kinetic_energy_and_motion": "O 37%, Sc 32%, Sb 26%"}, {"frequency_cm-1": 380, "symmetry": "Bu", "allowed_in": "infrared", "gruneisen_parameter": 1.57, "slope_cm-1_per_GPa": 3.6, "kinetic_energy_and_motion": "O 56%, Sb 23%, Sc 20%"}, {"frequency_cm-1": 382, "symmetry": "Bu", "allowed_in": "infrared", "gruneisen_parameter": 1.89, "slope_cm-1_per_GPa": 4.4, "kinetic_energy_and_motion": "O 65%, Sc 22%"}, {"frequency_cm-1": 389, "symmetry": "Bg", "allowed_in": "Raman", "gruneisen_parameter": 1.2, "slope_cm-1_per_GPa": 2.9, "kinetic_energy_and_motion": "O 93%"}, {"frequency_cm-1": 392, "symmetry": "Bu", "allowed_in": "infrared", "gruneisen_parameter": 1.56, "slope_cm-1_per_GPa": 3.8, "kinetic_energy_and_motion": "O 67%, Sb 18%"}, {"frequency_cm-1": 437, "symmetry": "Bg", "allowed_in": "Raman", "gruneisen_parameter": 1.08, "slope_cm-1_per_GPa": 2.9, "kinetic_energy_and_motion": "O 99%"}, {"frequency_cm-1": 437, "symmetry": "Ag", "allowed_in": "Raman", "gruneisen_parameter": 1.11, "slope_cm-1_per_GPa": 3.0, "kinetic_energy_and_motion": "O 100%"}, {"frequency_cm-1": 442, "symmetry": "Bu", "allowed_in": "infrared", "gruneisen_parameter": 0.72, "slope_cm-1_per_GPa": 1.9, "kinetic_energy_and_motion": "O 51%, Sc 21%, Sb 15%"}, {"frequency_cm-1": 443, "symmetry": "Ag", "allowed_in": "Raman", "gruneisen_parameter": 1.16, "slope_cm-1_per_GPa": 3.1, "kinetic_energy_and_motion": "O 100%"}, {"frequency_cm-1": 444, "symmetry": "Au", "allowed_in": "infrared", "gruneisen_parameter": 0.91, "slope_cm-1_per_GPa": 2.5, "kinetic_energy_and_motion": "O 54%, Sc 20%, Sb 18%"}, {"frequency_cm-1": 469, "symmetry": "Bg", "allowed_in": "Raman", "gruneisen_parameter": 1.18, "slope_cm-1_per_GPa": 3.4, "kinetic_energy_and_motion": "O 100%"}, {"frequency_cm-1": 512, "symmetry": "Au", "allowed_in": "infrared", "gruneisen_parameter": 1.04, "slope_cm-1_per_GPa": 3.3, "kinetic_energy_and_motion": "O 71%, Sc 18%"}, {"frequency_cm-1": 556, "symmetry": "Ag", "allowed_in": "Raman", "gruneisen_parameter": 1.82, "slope_cm-1_per_GPa": 6.2, "kinetic_energy_and_motion": "O 100%; stretches Sb–O and Sc–O"}, {"frequency_cm-1": 559, "symmetry": "Bg", "allowed_in": "Raman", "gruneisen_parameter": 1.69, "slope_cm-1_per_GPa": 5.8, "kinetic_energy_and_motion": "O 100%; stretches Sb–O"}, {"frequency_cm-1": 559, "symmetry": "Ag", "allowed_in": "Raman", "gruneisen_parameter": 1.71, "slope_cm-1_per_GPa": 5.9, "kinetic_energy_and_motion": "O 100%; stretches Sb–O and Sc–O"}, {"frequency_cm-1": 600, "symmetry": "Au", "allowed_in": "infrared", "gruneisen_parameter": 1.75, "slope_cm-1_per_GPa": 6.4, "kinetic_energy_and_motion": "O 92%; stretches Sb–O"}, {"frequency_cm-1": 600, "symmetry": "Bu", "allowed_in": "infrared", "gruneisen_parameter": 1.63, "slope_cm-1_per_GPa": 6.0, "kinetic_energy_and_motion": "O 94%; stretches Sb–O"}, {"frequency_cm-1": 611, "symmetry": "Au", "allowed_in": "infrared", "gruneisen_parameter": 1.59, "slope_cm-1_per_GPa": 6.0, "kinetic_energy_and_motion": "O 94%; stretches Sb–O"}, {"frequency_cm-1": 617, "symmetry": "Bu", "allowed_in": "infrared", "gruneisen_parameter": 1.69, "slope_cm-1_per_GPa": 6.4, "kinetic_energy_and_motion": "O 94%; stretches Sb–O and Sc–O"}, {"frequency_cm-1": 619, "symmetry": "Au", "allowed_in": "infrared", "gruneisen_parameter": 1.54, "slope_cm-1_per_GPa": 5.8, "kinetic_energy_and_motion": "O 94%; stretches Sb–O"}, {"frequency_cm-1": 627, "symmetry": "Bu", "allowed_in": "infrared", "gruneisen_parameter": 1.5, "slope_cm-1_per_GPa": 5.8, "kinetic_energy_and_motion": "O 95%; stretches Sb–O and Sc–O"}, {"frequency_cm-1": 711, "symmetry": "Bg", "allowed_in": "Raman", "gruneisen_parameter": 1.29, "slope_cm-1_per_GPa": 5.6, "kinetic_energy_and_motion": "O 97%; stretches Sb–O and Sc–O"}, {"frequency_cm-1": 735, "symmetry": "Bg", "allowed_in": "Raman", "gruneisen_parameter": 1.18, "slope_cm-1_per_GPa": 5.3, "kinetic_energy_and_motion": "O 100%; stretches Sb–O and Sc–O"}, {"frequency_cm-1": 750, "symmetry": "Ag", "allowed_in": "Raman", "gruneisen_parameter": 1.22, "slope_cm-1_per_GPa": 5.6, "kinetic_energy_and_motion": "O 100%; stretches Sb–O and Sc–O"}], "bulk_modulus_GPa": 163, "percent_change_of_axes_for_1_percent_of_volume": {"a": 0.34, "b": 0.3, "c": 0.35}}, "ground_state": {"method": "r²SCAN", "program": "dft", "energy_above_hull_meV_per_atom": 0, "magnetic_order": "none"}, "notes_on_the_results": {"notes": ["A separate calculation of its harmonic spectrum, by frozen waves, found no imaginary mode at its own wavevectors."]}, "run_times": {"this_property": ["r²SCAN relaxation in a fixed cell, 7 runs (20 atoms, 150 k-points): from 12 s (1 step) to 23 s (4 steps) on 16 vCPUs (AMD EPYC), summing to 2.1 min.", "r²SCAN DFPT Γ-point phonons with their ground state, 3 runs (20 atoms, 36 k-points): 30 to 34 s each on 16 vCPUs (AMD EPYC), summing to 96 s.", "Together these used 59 vCPU-minutes."]}}